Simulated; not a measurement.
{"formula": "BaSrMg2Bi4", "space_group": "I4mm", "property": "relaxed structure and formation energy", "method": {"name": "r²SCAN+rVV10", "program": "dft"}, "notes": ["A learned potential took the relaxation's first steps, and DFT finished it. No distortion of lower symmetry was looked for, except any that an order of spins or orbitals brings, so the crystal may be unstable against one.", "The hull is built from a list of measured and predicted phases of these elements, in the same method. Most of those were relaxed by a learned potential and then loosely by DFT, which in a few left the potential's cell as it was.", "Without spin–orbit coupling, which lowers free atoms of Tl, Pb, Bi and Po, the cohesive energy is too high.", "A label such as Bi1 counts that element's sites, in the structure's order.", "The formation energy is relative to bcc Ba, fcc Sr (ferromagnetic in r²SCAN+rVV10, unlike the real metal; the moments lower that metal by about 8 meV per Sr atom), hcp Mg and rhombohedral Bi.", "Our list of phases has no other structure of this formula, so none was compared."], "caution": "Some of these results are doubtful; see the notes after them.", "structure": {"cell": {"a": 4.634, "c": 24.392}, "sites": [["Ba", "2a", 0, 0, 0], ["Sr", "2a", 0, 0, 0.2231], ["Mg", "4b", 0, 0.5, 0.3586], ["Bi", "2a", 0, 0, 0.4334], ["Bi", "2a", 0, 0, 0.7825], ["Bi", "4b", 0, 0.5, 0.1152]], "relaxed_in": "r²SCAN+rVV10", "before_relaxation": {"source": "a calculated one from the Open Quantum Materials Database", "space_group": "I4mm", "cell": {"a": 4.695, "c": 23.906}, "sites": [["Ba", "2a", 0, 0, 0], ["Sr", "2a", 0, 0, 0.2278], ["Mg", "4b", 0, 0.5, 0.3602], ["Bi", "2a", 0, 0, 0.437], ["Bi", "2a", 0, 0, 0.7819], ["Bi", "4b", 0, 0.5, 0.1177]]}}, "values": {"formation_energy_eV_per_atom": -0.769, "energy_above_hull_meV_per_atom": 12, "cohesive_energy_eV_per_atom": 3.02, "band_gap_eV": 0.0, "states_at_fermi_level_per_eV_per_atom": null, "unenhanced_sommerfeld_coefficient_mJ_per_K2_per_mol_of_atoms": null, "density_g_per_cm3": 7.03, "volume_Å3_per_atom": 32.74, "magnetic_order": "none", "formation_energy_with_spin_orbit_eV_per_atom": -0.759, "band_gap_with_spin_orbit_eV": 0.0, "states_at_fermi_level_with_spin_orbit_per_eV_per_atom": null, "dimensions_of_bonding": 3, "is_polar": true, "nearest_neighbours_Å": {"Mg–Bi": 2.95, "Bi–Bi": 3.28, "Sr–Bi": 3.51, "Ba–Bi": 3.64}, "neighbours": {"Ba": "8 Bi (4 at 3.64 and 4 at 3.66 Å)", "Sr": "8 Bi (4 at 3.51 and 4 at 3.58 Å) and 4 Mg at 4.04 Å", "Mg": "4 Bi (2 at 2.95 and 2 at 2.97 Å), 4 Mg at 3.28 Å and 2 Sr at 4.04 Å", "Bi1": "4 Mg at 2.95 Å and 4 Ba at 3.66 Å", "Bi2": "4 Mg at 2.97 Å and 4 Sr at 3.58 Å", "Bi3": "4 Bi at 3.28 Å, 2 Sr at 3.51 Å and 2 Ba at 3.64 Å"}, "lowest_mixture_of_other_formulas": [{"formula": "BaMgBi2", "space_group": "Imm2", "share_of_atoms": 0.5, "formation_energy_eV_per_atom": -0.819, "structure_is_from": "our own calculations"}, {"formula": "SrMg2Bi2", "space_group": "P-3m1", "share_of_atoms": 0.312, "formation_energy_eV_per_atom": -0.753, "structure_is_from": "the Materials Project"}, {"formula": "SrBi2", "space_group": "P2_1/m", "share_of_atoms": 0.188, "formation_energy_eV_per_atom": -0.726, "structure_is_by_analogy": true}], "energy_above_that_mixture_meV_per_atom": 12}, "notes_on_the_results": {"notes": ["The values with spin–orbit coupling rest on a further run, with no atom moved. All the others leave it out. Its states at the Fermi level have no value with spin–orbit coupling, since the further runs, on their own k-points, don't agree well enough with the ground state.", "No moments survive from a start with parallel spins.", "It has no gap, as the valence and conduction bands overlap, by at least 0.13 eV.", "With spin–orbit coupling it has no gap, as the valence and conduction bands overlap by at least 0.15 eV. Without it there is none, as they overlap by at least 0.13 eV. The two overlaps come from different k-points, so a change in them needn't all be the coupling's.", "Its bands, in r²SCAN+rVV10, touch or overlap only slightly, and that functional can close a real gap.", "No value is given for the states at the Fermi level or the Sommerfeld coefficient, since the k-mesh may be too coarse for them."], "on_the_method": {"known_error": "On compounds with a large volume per atom in our tests, it missed measured formation enthalpies by 0.06 eV per atom and volumes by 1.7% on average. Its competing phases and elements may have used any of our builds. Put on one zero, their energies agreed within 0.13 meV per atom in nine of ten, but about one magnetic run in fifty ended in another state."}}, "run_times": {"relaxation_and_ground_state": ["The learned potential PET-MAD, first guess at the structure, which DFT may not use (8 atoms): 19 s on 4 vCPUs (AMD EPYC).", "r²SCAN+rVV10 single point, 4 runs (8 atoms): from 12 s (128 k-points, light settings) to 24 s (324 k-points) on 4 vCPUs (AMD EPYC), summing to 64 s.", "r²SCAN+rVV10 relaxation (8 atoms, 128 k-points, 5 steps): 11 s on 16 vCPUs (AMD EPYC).", "r²SCAN+rVV10 single point with band energies, 3 runs (8 atoms, 243 k-points): from 10 s (bands at 53 k-points) to 21 s (bands at 294 k-points) on 16 vCPUs (AMD EPYC), summing to 42 s.", "r²SCAN+rVV10 single point with band energies (8 atoms, 243 k-points, bands at 40 k-points): 30 s on 4 vCPUs (AMD EPYC).", "r²SCAN+rVV10 single point with density of states (8 atoms, 147 k-points, 1,176-point k-mesh for the density of states): 18 s on 16 vCPUs (AMD EPYC).", "r²SCAN+rVV10+SOC single point with density of states (8 atoms, 147 k-points, 1,176-point k-mesh for the density of states): 89 s on 16 vCPUs (AMD EPYC).", "r²SCAN+rVV10+SOC single point with band energies, 2 runs (8 atoms, 147 k-points): 19 s (bands at 12 k-points) and 70 s (with a search for the band edges over many further k-points) on 16 vCPUs (AMD EPYC).", "Together these used 74 vCPU-minutes."]}}